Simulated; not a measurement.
{"material": "Pb(001) on Li₂CO₃(001) (zabuyelite structure)", "family": "metal films on oxides and halides", "design": {"metal": "Pb(001)", "substrate": "Li2CO3(001)"}, "interface": "Pb(001) on Li₂CO₃(001) (zabuyelite structure)", "metal_structure": "fcc", "model": "A clean film on a clean face, at 0 K. It is strained to a common cell with at least six of its atoms to a layer, and never to a smaller one or a multiple of that, even where the two lattices match, so it usually meets the face at many different sites. The work of adhesion is the work to part them, or twice the metal's surface energy if that is less. The contact angle follows from it by the Young–Dupré equation.", "method": "r²SCAN+rVV10 with PAW, in the DFT code. The learned potential PET-MAD searched for the face's reconstruction and the film's placing, and DFT relaxed the lowest that it found, with the ceramic's lower half held and the film's outer layers rigid. There is no dipole correction. Each material's crystal, the ceramic's surface energy and the metal's were calculated once beforehand, and aren't among this design's timed runs. The crystals are from the DFT code, and a surface energy whose method isn't given above is from the DFT code.", "check_against_measurements": {"summary": "The work of adhesion was compared with published wetting, mostly read at second hand (Harding 1970, Ogino 1973, Li 1992, Gladkikh 2015, and others). Nearly all is of liquid drops, whose works were divided by 0.78, the median ratio of the liquids' measured tensions to the calculated surface energies. On 46 pairs, changes were 0.73 J/m² off, against 0.84 for predicting none, but changes of substrate alone were no better than predicting none, and Fe, Co and Ni on silica came out about 1 J/m² too low. So the least change is supported only for a change of metal. A single contact angle, fitted to all pairs, does better, at 0.60. Pairs that reacted in the laboratory were left out, though some are allowed here, such as Ti on MgO. The angle was not scored, and the height and the barrier are unchecked. Three pairs that were found later, on Y₂O₃ and BaTiO₃, were missed by 0.4 to 0.6 J/m², and leave those figures nearly as they are. Only 16 of the listed crystals were compared, so the rest are unchecked, as are films of Sb, Bi and compounds.", "properties": {"work of adhesion": {"bar": "missed, with an error in a change of 0.73 J/m² where at most 0.45 was allowed, and 73% of signs right where 80% were needed", "least_change_taken_as_resolved": "0.8 J/m²"}}, "failed": {"a work of adhesion's change between two substrates": "an error in a change of 0.68 J/m², against a bar of 0.45 and 0.60 for predicting no change"}}, "known_limit": "The work to part is the strained film's, while the metal's surface energy is the unstrained one. The contact angle, the cap on the work of adhesion and any interface energy therefore mix the two, and may be biased where the strain changes the film's area by over 5%, as it does in this cell. The size of that bias wasn't calculated.", "work_of_adhesion_J_per_m2": 0.27, "work_to_part_J_per_m2": 0.27, "work_to_part_before_sides_relax_J_per_m2": 0.27, "work_to_part_by_PET_MAD_J_per_m2": 0.14, "given_back_as_sides_relax_J_per_m2": {"film": 0.0, "ceramic": 0.0}, "contact_angle_degrees": null, "metal_surface_energy_J_per_m2": 0.47, "ceramic_surface_energy_mean_of_both_faces_J_per_m2": 0.36, "first_layer_above_highest_ceramic_atom_angstrom": 3.16, "first_layer_to_nearest_ceramic_atom": {"Pb–Li": {"least_angstrom": 3.44, "mean_angstrom": 3.63, "film_atoms": 9, "film_atoms_near_the_least": 7, "near_means_within_angstrom": 0.35}, "Pb–O": {"least_angstrom": 3.27, "mean_angstrom": 3.57, "film_atoms": 9, "film_atoms_near_the_least": 5, "near_means_within_angstrom": 0.35}, "Pb–C": {"least_angstrom": 3.68, "mean_angstrom": 3.86, "film_atoms": 9, "film_atoms_near_the_least": 7, "near_means_within_angstrom": 0.35}}, "in_the_top_angstrom_of_a_cell_of_the_bare_face": "3 O, 2 Li and 1 C", "area_angstrom2": 103.0, "film_principal_strains": [-0.0164, -0.0515], "angle_as_laid_between_film_shortest_in_plane_bond_and_face_shortest_repeat_degrees": 16.5, "k_mesh": [5, 1, 1], "electron_barrier_with_HSE06_edges_eV": 3.38, "ceramic_HSE06_gap_on_its_mesh_eV": 7.2, "barrier_range_over_the_middle_atoms_eV": 0.06, "barrier_definition": "The bulk's HSE06 conduction edge, lined up on the electrostatic potential at the slab's middle atoms, less the slab's r²SCAN+rVV10 Fermi level. The range is the span of those atoms' line-ups. That span is between single sites of a thin, relaxed slab, and isn't the mean's error. In 173 test designs the innermost atoms alone moved the mean by at most about 0.25 eV.", "crystals": ["Li₂CO₃ is indexed in C2/c, with a = 8.307 Å, b = 4.961 Å, c = 6.047 Å, β = 114.2°, as DFT relaxed it. It started from the Crystallography Open Database's entry 9009642, which PET-MAD relaxed first."], "structure_relaxed_by_PET_MAD": {"cell_angstrom": [[4.838, 0.0, 0.0], [1.796, 21.296, 0.0], [0.0, 0.0, 30.929]], "elements": ["Li", "Li", "Li", "Li", "Li", "O", "O", "O", "O", "O", "C", "C", "C", "C", "C", "O", "O", "O", "O", "O", "O", "O", "O", "O", "O", "Li", "Li", "Li", "Li", "Li", "Li", "Li", "Li", "Li", "Li", "O", "O", "O", "O", "O", "C", "C", "C", "C", "C", "O", "O", "O", "O", "O", "O", "O", "O", "O", "O", "Li", "Li", "Li", "Li", "Li", "Li", "Li", "Li", "Li", "Li", "O", "O", "O", "O", "O", "C", "C", "C", "C", "C", "O", "O", "O", "O", "O", "O", "O", "O", "O", "O", "Li", "Li", "Li", "Li", "Li", "Li", "Li", "Li", "Li", "Li", "O", "O", "O", "O", "O", "C", "C", "C", "C", "C", "O", "O", "O", "O", "O", "O", "O", "O", "O", "O", "Li", "Li", "Li", "Li", "Li", "Pb", "Pb", "Pb", "Pb", "Pb", "Pb", "Pb", "Pb", "Pb", "Pb", "Pb", "Pb", "Pb", "Pb", "Pb", "Pb", "Pb", "Pb", "Pb", "Pb", "Pb", "Pb", "Pb", "Pb", "Pb", "Pb", "Pb", "Pb", "Pb", "Pb", "Pb", "Pb", "Pb", "Pb", "Pb", "Pb"], "positions_angstrom": [[5.224, 15.104, 5.521], [2.68, 19.364, 5.521], [3.178, 2.327, 5.521], [0.635, 6.586, 5.521], [2.929, 10.845, 5.521], [4.547, 16.827, 5.5], [2.004, 21.086, 5.5], [2.502, 4.049, 5.5], [4.796, 8.308, 5.5], [2.253, 12.568, 5.5], [2.836, 13.677, 5.733], [5.131, 17.936, 5.733], [0.791, 0.899, 5.733], [3.085, 5.158, 5.733], [5.38, 9.418, 5.733], [2.196, 14.781, 5.687], [4.49, 19.04, 5.687], [4.988, 2.003, 5.687], [2.445, 6.263, 5.687], [4.739, 10.522, 5.687], [4.102, 13.687, 6.04], [1.559, 17.946, 6.04], [2.057, 0.909, 6.04], [4.352, 5.168, 6.04], [1.808, 9.427, 6.04], [2.809, 16.488, 6.153], [5.103, 20.748, 6.153], [0.763, 3.711, 6.153], [3.058, 7.97, 6.153], [5.352, 12.229, 6.153], [4.364, 13.849, 8.017], [1.82, 18.108, 8.017], [2.318, 1.071, 8.017], [4.613, 5.33, 8.017], [2.069, 9.59, 8.017], [3.092, 16.669, 8.146], [5.386, 20.928, 8.146], [1.046, 3.892, 8.146], [3.341, 8.151, 8.146], [5.635, 12.41, 8.146], [4.342, 16.657, 8.468], [1.798, 20.916, 8.468], [2.296, 3.88, 8.468], [4.591, 8.139, 8.468], [2.047, 12.398, 8.468], [5.0, 15.566, 8.451], [2.457, 19.825, 8.451], [2.955, 2.788, 8.451], [5.249, 7.048, 8.451], [2.706, 11.307, 8.451], [2.63, 13.501, 8.811], [4.924, 17.76, 8.811], [0.584, 0.723, 8.811], [2.879, 4.982, 8.811], [5.173, 9.242, 8.811], [1.963, 15.312, 8.936], [4.258, 19.571, 8.936], [4.756, 2.534, 8.936], [2.212, 6.793, 8.936], [4.507, 11.053, 8.936], [2.905, 13.653, 10.774], [5.201, 17.914, 10.779], [0.865, 0.876, 10.776], [3.159, 5.136, 10.775], [5.451, 9.394, 10.778], [2.224, 15.482, 10.91], [4.522, 19.741, 10.914], [0.182, 2.704, 10.912], [2.479, 6.959, 10.914], [4.767, 11.221, 10.914], [2.793, 16.56, 11.331], [5.093, 20.821, 11.33], [0.75, 3.782, 11.334], [3.047, 8.041, 11.329], [5.337, 12.3, 11.33], [4.637, 13.365, 11.508], [2.092, 17.624, 11.516], [2.597, 0.59, 11.506], [4.888, 4.845, 11.521], [2.348, 9.106, 11.499], [4.053, 16.571, 11.58], [6.353, 20.83, 11.58], [2.011, 3.792, 11.583], [4.306, 8.049, 11.586], [1.759, 12.31, 11.578], [5.336, 15.142, 11.656], [2.795, 19.4, 11.663], [3.295, 2.36, 11.664], [0.753, 6.624, 11.664], [3.04, 10.876, 11.665], [4.362, 16.65, 13.654], [1.826, 20.908, 13.652], [2.324, 3.881, 13.64], [4.612, 8.132, 13.653], [2.072, 12.395, 13.642], [5.618, 15.219, 13.632], [3.082, 19.476, 13.647], [3.581, 2.451, 13.647], [1.035, 6.699, 13.648], [3.33, 10.97, 13.651], [2.031, 15.215, 13.982], [4.336, 19.472, 13.983], [4.834, 2.44, 13.99], [2.288, 6.698, 13.991], [4.584, 10.961, 13.991], [2.676, 14.114, 14.023], [4.979, 18.37, 14.021], [0.634, 1.338, 14.028], [2.935, 5.597, 14.027], [5.222, 9.858, 14.032], [2.61, 16.322, 14.254], [4.917, 20.58, 14.245], [0.58, 3.547, 14.262], [2.865, 7.805, 14.26], [5.166, 12.07, 14.252], [4.469, 13.716, 13.69], [1.934, 17.974, 13.695], [2.432, 0.943, 13.729], [4.725, 5.194, 13.691], [2.184, 9.468, 13.754], [5.84, 12.815, 17.42], [8.337, 10.459, 17.476], [5.994, 8.093, 17.467], [5.702, 17.572, 17.456], [8.185, 15.207, 17.431], [5.58, 22.297, 17.471], [8.06, 19.932, 17.473], [5.417, 27.034, 17.442], [7.907, 24.658, 17.405], [8.271, 12.838, 19.908], [5.926, 10.47, 19.929], [3.577, 8.093, 19.93], [8.135, 17.553, 19.926], [5.784, 15.191, 19.911], [8.001, 22.303, 19.929], [5.649, 19.928, 19.932], [7.857, 27.016, 19.921], [5.505, 24.666, 19.911], [5.846, 12.835, 22.952], [8.334, 10.468, 22.952], [5.984, 8.102, 22.952], [5.707, 17.567, 22.952], [8.195, 15.201, 22.952], [5.569, 22.3, 22.952], [8.057, 19.933, 22.952], [5.43, 27.032, 22.952], [7.919, 24.666, 22.952], [8.264, 12.835, 25.429], [5.915, 10.468, 25.429], [3.565, 8.102, 25.429], [8.126, 17.567, 25.429], [5.776, 15.201, 25.429], [7.988, 22.3, 25.429], [5.638, 19.933, 25.429], [7.85, 27.032, 25.429], [5.5, 24.666, 25.429]]}, "structure_relaxed_by_DFT": {"cell_angstrom": [[4.838, 0.0, 0.0], [1.796, 21.296, 0.0], [0.0, 0.0, 30.929]], "elements": ["Li", "Li", "Li", "Li", "Li", "O", "O", "O", "O", "O", "C", "C", "C", "C", "C", "O", "O", "O", "O", "O", "O", "O", "O", "O", "O", "Li", "Li", "Li", "Li", "Li", "Li", "Li", "Li", "Li", "Li", "O", "O", "O", "O", "O", "C", "C", "C", "C", "C", "O", "O", "O", "O", "O", "O", "O", "O", "O", "O", "Li", "Li", "Li", "Li", "Li", "Li", "Li", "Li", "Li", "Li", "O", "O", "O", "O", "O", "C", "C", "C", "C", "C", "O", "O", "O", "O", "O", "O", "O", "O", "O", "O", "Li", "Li", "Li", "Li", "Li", "Li", "Li", "Li", "Li", "Li", "O", "O", "O", "O", "O", "C", "C", "C", "C", "C", "O", "O", "O", "O", "O", "O", "O", "O", "O", "O", "Li", "Li", "Li", "Li", "Li", "Pb", "Pb", "Pb", "Pb", "Pb", "Pb", "Pb", "Pb", "Pb", "Pb", "Pb", "Pb", "Pb", "Pb", "Pb", "Pb", "Pb", "Pb", "Pb", "Pb", "Pb", "Pb", "Pb", "Pb", "Pb", "Pb", "Pb", "Pb", "Pb", "Pb", "Pb", "Pb", "Pb", "Pb", "Pb", "Pb"], "positions_angstrom": [[5.224, 15.104, 5.521], [2.68, 19.364, 5.521], [3.178, 2.327, 5.521], [0.635, 6.586, 5.521], [2.929, 10.845, 5.521], [4.547, 16.827, 5.5], [2.004, 21.086, 5.5], [2.502, 4.049, 5.5], [4.796, 8.308, 5.5], [2.253, 12.568, 5.5], [2.836, 13.677, 5.733], [5.131, 17.936, 5.733], [0.791, 0.899, 5.733], [3.085, 5.158, 5.733], [5.38, 9.418, 5.733], [2.196, 14.781, 5.687], [4.49, 19.04, 5.687], [4.988, 2.003, 5.687], [2.445, 6.263, 5.687], [4.739, 10.522, 5.687], [4.102, 13.687, 6.04], [1.559, 17.946, 6.04], [2.057, 0.909, 6.04], [4.352, 5.168, 6.04], [1.808, 9.427, 6.04], [2.809, 16.488, 6.153], [5.103, 20.748, 6.153], [0.763, 3.711, 6.153], [3.058, 7.97, 6.153], [5.352, 12.229, 6.153], [4.364, 13.849, 8.017], [1.82, 18.108, 8.017], [2.318, 1.071, 8.017], [4.613, 5.33, 8.017], [2.069, 9.59, 8.017], [3.092, 16.669, 8.146], [5.386, 20.928, 8.146], [1.046, 3.892, 8.146], [3.341, 8.151, 8.146], [5.635, 12.41, 8.146], [4.342, 16.657, 8.468], [1.798, 20.916, 8.468], [2.296, 3.88, 8.468], [4.591, 8.139, 8.468], [2.047, 12.398, 8.468], [5.0, 15.566, 8.451], [2.457, 19.825, 8.451], [2.955, 2.788, 8.451], [5.249, 7.048, 8.451], [2.706, 11.307, 8.451], [2.63, 13.501, 8.811], [4.924, 17.76, 8.811], [0.584, 0.723, 8.811], [2.879, 4.982, 8.811], [5.173, 9.242, 8.811], [1.963, 15.312, 8.936], [4.258, 19.571, 8.936], [4.756, 2.534, 8.936], [2.212, 6.793, 8.936], [4.507, 11.053, 8.936], [2.989, 13.663, 10.761], [5.283, 17.924, 10.763], [0.943, 0.886, 10.759], [3.238, 5.145, 10.763], [5.531, 9.406, 10.76], [2.316, 15.469, 10.892], [4.612, 19.729, 10.89], [0.269, 2.692, 10.893], [2.568, 6.95, 10.889], [4.858, 11.212, 10.892], [2.901, 16.573, 11.226], [5.195, 20.833, 11.228], [0.855, 3.794, 11.229], [3.15, 8.056, 11.225], [5.444, 12.314, 11.229], [4.786, 13.405, 11.253], [2.244, 17.664, 11.242], [2.739, 0.627, 11.247], [5.036, 4.886, 11.252], [2.491, 9.145, 11.239], [4.152, 16.561, 11.541], [6.447, 20.823, 11.542], [2.108, 3.781, 11.54], [4.401, 8.046, 11.542], [1.859, 12.302, 11.54], [5.42, 15.123, 11.669], [2.876, 19.381, 11.668], [3.374, 2.341, 11.672], [0.832, 6.607, 11.667], [3.124, 10.859, 11.672], [4.436, 16.747, 13.527], [1.898, 21.003, 13.532], [2.393, 3.966, 13.521], [4.687, 8.232, 13.533], [2.147, 12.482, 13.524], [5.68, 15.292, 13.653], [3.147, 19.546, 13.646], [3.636, 2.508, 13.655], [1.097, 6.777, 13.649], [3.394, 11.024, 13.651], [2.108, 15.298, 13.948], [4.415, 19.557, 13.94], [4.901, 2.518, 13.953], [2.364, 6.783, 13.941], [4.66, 11.037, 13.948], [2.749, 14.194, 13.991], [5.059, 18.454, 13.974], [0.706, 1.416, 14.011], [3.006, 5.678, 13.966], [5.305, 9.937, 14.003], [2.696, 16.406, 14.186], [4.998, 20.666, 14.18], [0.65, 3.631, 14.177], [2.95, 7.888, 14.19], [5.243, 12.152, 14.171], [4.56, 13.876, 14.182], [2.03, 18.14, 14.209], [2.517, 1.096, 14.219], [4.816, 5.362, 14.174], [2.277, 9.621, 14.241], [5.856, 12.838, 17.389], [8.321, 10.478, 17.42], [5.984, 8.09, 17.383], [5.704, 17.55, 17.4], [8.212, 15.196, 17.398], [5.583, 22.312, 17.419], [8.035, 19.935, 17.396], [5.431, 27.017, 17.409], [7.931, 24.672, 17.376], [8.272, 12.84, 19.786], [5.918, 10.465, 19.769], [3.57, 8.098, 19.755], [8.129, 17.565, 19.773], [5.787, 15.193, 19.796], [7.997, 22.305, 19.779], [5.638, 19.926, 19.755], [7.855, 27.027, 19.787], [5.508, 24.664, 19.796], [5.847, 12.833, 22.596], [8.335, 10.467, 22.596], [5.986, 8.1, 22.596], [5.709, 17.565, 22.596], [8.197, 15.199, 22.596], [5.57, 22.298, 22.596], [8.059, 19.932, 22.596], [5.432, 27.03, 22.596], [7.92, 24.664, 22.596], [8.266, 12.833, 25.072], [5.916, 10.467, 25.072], [3.567, 8.1, 25.072], [8.128, 17.565, 25.072], [5.778, 15.199, 25.072], [7.99, 22.298, 25.072], [5.64, 19.932, 25.072], [7.851, 27.03, 25.072], [5.501, 24.664, 25.072]]}, "notes_on_the_results": {"why_null": "Values of contact_angle_degrees that aren't known to be sound are left out."}, "run_times": ["search of a film's placings with PET-MAD (156 atoms): 174 s on 16 vCPUs (AMD EPYC).", "r²SCAN+rVV10 relaxation of a slab, 5 runs (36 to 156 atoms): 35 to 497 s each on 16 vCPUs (AMD EPYC, Intel Xeon).", "r²SCAN+rVV10 relaxation of a joined cell (156 atoms): 274 s on 16 vCPUs (Intel Xeon).", "r²SCAN+rVV10 relaxation of a bare slab, 2 runs (120 atoms): 67 to 89 s each on 16 vCPUs (AMD EPYC).", "r²SCAN+rVV10 relaxation of a bare film in the DFT code, 2 runs (36 atoms): 46 to 77 s each on 16 vCPUs (AMD EPYC, Intel Xeon).", "r²SCAN+rVV10 single point of a crystal (12 atoms): 3 s on 16 vCPUs (AMD EPYC).", "HSE06 single point of a crystal (12 atoms): 8 s on 16 vCPUs (AMD EPYC).", "r²SCAN+rVV10 single point of a joined cell (156 atoms): 72 s on 16 vCPUs (AMD EPYC)."]}